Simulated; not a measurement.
{"formula": "Sr2Rh3PdAs4", "space_group": "P-4m2", "property": "plasma frequency and Fermi velocity", "method": {"name": "r²SCAN", "program": "The DFT code and BoltzTraP2 26.3.1", "known_error": "In our tests on 28 metals, its plasma frequencies missed the measured ones by 13% in the median and were mostly too high, most of all in the magnets Fe and FeSn, at 1.7 and 2.6 times the measured."}, "notes": ["BoltzTraP2 interpolated the bands from 276 irreducible k-points. The sums over the Fermi surface are at 300 K, without spin–orbit coupling. The plasma frequency is Drude's, unscreened. All electrons are taken to have one mean free path λ, which isn't calculated. Correlations that make electrons heavier are left out."], "values": {"plasma_frequency_eV": 4.08, "rms_fermi_velocity_1e5_m_per_s": 4.53, "resistivity_times_mean_free_path_1e-16_ohm_m2": 14.5, "lowest_plasma_frequency_eV": 2.7, "highest_plasma_frequency_eV": 4.62, "resistivity_times_mean_free_path_along_best_axis_1e-16_ohm_m2": 11.2, "resistivity_times_mean_free_path_along_worst_axis_1e-16_ohm_m2": 36.2}, "structure": {"cell": {"a": 4.411, "c": 9.808}, "sites": [["Sr", "2g", 0, 0.5, 0.2557], ["Rh", "1a", 0, 0, 0], ["Rh", "2g", 0, 0.5, 0.6143], ["Pd", "1b", 0.5, 0.5, 0], ["As", "1c", 0.5, 0.5, 0.5], ["As", "1d", 0, 0, 0.5], ["As", "2g", 0, 0.5, 0.8683]], "relaxed_in": "r²SCAN", "starting_structure": "a calculated one from the Alexandria database"}, "ground_state": {"method": "r²SCAN", "program": "dft", "energy_above_hull_meV_per_atom": 47, "magnetic_order": "none"}, "notes_on_the_results": {"notes": ["The plasma frequency is 4.62 eV in the ab plane and 2.70 along c, with a root mean square of 4.08. On their own k-mesh, these sums have 0.59 states per eV and atom at the Fermi level.", "The resistivity times λ is 11.2 × 10⁻¹⁶ Ω m² in the ab plane and 36.2 along c, with a harmonic mean of 14.5."]}, "run_times": {"this_property": ["r²SCAN single point with band energies (10 atoms, 256 k-points, bands at 50 k-points): 31 s on 4 vCPUs (AMD EPYC).", "r²SCAN single point with band energies, 4 runs (10 atoms, 256 k-points): from 15 s (bands at 126 k-points) to 42 s (bands at 320 k-points) on 16 vCPUs (AMD EPYC), summing to 1.9 min.", "BoltzTraP2, band interpolation and Boltzmann transport, 3 runs (10 atoms, 7 bands): from 3 s (50 irreducible k-points) to 5 s (276 irreducible k-points) on 4 vCPUs (AMD EPYC), summing to 12 s.", "Together these used 33 vCPU-minutes."]}}